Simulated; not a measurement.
{"series": "CHCCHCHO*, on the clean faces of conductors", "what_changes": "the face", "about": "These values are gathered from the members' own records, and the series may have further members that aren't given here. A pair of members is compared in the methods that have both. The methods disagree on it if two put it in opposite orders, each by more than any stated margin, and it's otherwise too close to tell if one is within that margin. Signs are counted likewise. A percentage is null where the mean size is within the margin. Agreement between methods doesn't show that they're right.", "quantities": [{"quantity": "the energy of 4 CH4(g) + H2O(g) → CHCCHCHO* + 7.5 H2(g), in eV", "methods_and_checks": ["Plane-wave PAW DFT. rev-vdW-DF2 made the structures and vibrations, from starts that learned potentials proposed, and r²SCAN+rVV10, optB88-vdW and RPBE are single points on those structures. optB88-vdW is close kin to rev-vdW-DF2, so their agreement shows little, and RPBE has no dispersion, so it binds large fragments too weakly. A star marks what is adsorbed. Each fragment is alone in its cell on a clean face, where a film that grows is crowded and rough. Energies are electronic, with no zero-point energy unless they say so. Against 9 binding energies of H, O and small molecules on Ru, Rh and Ir, derived from measurements, the mean absolute error was 0.33 eV (29% of the mean size) in rev-vdW-DF2, 0.49 (43%) in r²SCAN+rVV10, 0.33 (29%) in optB88-vdW and 0.29 (25%) in RPBE. In rev-vdW-DF2, all of them were too strong. RPBE's error is mostly that of NH₃ and two alkanes, which it binds too weakly or not at all. In rev-vdW-DF2, 7 differences between them of over 0.2 eV (0.61 on average) were 25% off, and 100% had the right sign. So rev-vdW-DF2 missed our pass mark (0.2 eV and 25%, with differences under 50% off and 85% right in sign). Trends between faces are barely tested. No measured case had a halogen, a precursor or a large ligand, or was on Mo or a compound."], "members": [{"member": "Pt(111)", "rev-vdW-DF2": 4.89, "r²SCAN+rVV10": 5.14, "optB88-vdW": 4.96, "RPBE": 6.74}, {"member": "Rh(100)", "rev-vdW-DF2": 3.47, "r²SCAN+rVV10": 3.75, "optB88-vdW": 3.53, "RPBE": 5.43}], "agreement": {"margin": 0.05, "all methods but RPBE": {"on_each_member's_sign": {"agree": 2, "disagree": 0}, "on_each_pair's_order": {"agree": 1, "disagree": 0}}, "all methods": {"on_each_member's_sign": {"agree": 2, "disagree": 0}, "on_each_pair's_order": {"agree": 1, "disagree": 0}}, "r²SCAN+rVV10 against rev-vdW-DF2": {"on_each_member's_sign": {"agree": 2, "disagree": 0}, "on_each_pair's_order": {"agree": 1, "disagree": 0}, "mean_difference": 0.265, "mean_absolute_difference_as_percent_of_the_mean_size": 6.3, "mean_absolute_difference_in_changes_between_members_as_percent_of_their_mean_size": 2.1}, "optB88-vdW against rev-vdW-DF2": {"on_each_member's_sign": {"agree": 2, "disagree": 0}, "on_each_pair's_order": {"agree": 1, "disagree": 0}, "mean_difference": 0.065, "mean_absolute_difference_as_percent_of_the_mean_size": 1.6, "mean_absolute_difference_in_changes_between_members_as_percent_of_their_mean_size": 0.7}, "RPBE against rev-vdW-DF2": {"on_each_member's_sign": {"agree": 2, "disagree": 0}, "on_each_pair's_order": {"agree": 1, "disagree": 0}, "mean_difference": 1.91, "mean_absolute_difference_as_percent_of_the_mean_size": 45.6, "mean_absolute_difference_in_changes_between_members_as_percent_of_their_mean_size": 7.7}}}]}